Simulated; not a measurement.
{"material": "Pm-3m FeNi₃(111) on P-6m2 WN(0001)", "family": "joints between two conductors", "design": {"substrate": "WN", "film": "FeNi3", "fit": 1}, "method": "One abrupt interface between two stoichiometric slabs in vacuum, at 0 K, with the film strained to the substrate. Indices are on the axes of each space group's standard setting. Each crystal was relaxed beforehand in r²SCAN+rVV10 in VASP. The learned potential PET-MAD ranked its faces and endings, and with D3 chose the arrangement, and but for magnetic metals and some other magnets set the film's thinning and inner displacements and each slab's far face, which DFT holds as they are. r²SCAN+rVV10 in our DFT code (PAW, 480 eV, dipole correction) relaxed up to 6 Å on each side of the interface, and the same atoms of each slab alone, for up to three pairs of endings. The values are those of the pair with the highest work of separation less the cost of its two cuts, which is the potential's less what the bare slabs gain in DFT.", "check_against_measurements": {"summary": "The works were compared with published values for 30 pairs. The 6 pairs of solid elements, whose values rest on estimated surface energies, were 0.27 J/m² off (root mean square), but the 24 of a metal on a carbide, nitride or boride, mostly measured as liquid drops and then raised by 28% (the median by which the solid metals' calculated surface energies exceed their liquids' measured surface tensions), were 1.3 J/m² too high on average, and their differences hardly beat predicting none (1.15 against 1.26 J/m²). The work functions of 41 faces, nearly all of elements, were 0.31 eV off, and 0.11 eV too low on average. Works between other compounds, and the distance, are unchecked. About a fifth of the library was added after this comparison: most of its magnets, ordered alloys and semimetals, every crystal of over 24 atoms, and those with Pr, Nd or a noble gas.", "properties": {"work of separation": {"bar": "missed, with an error in a change of 1.18 J/m², against a bar of 0.45 and 1.44 for predicting no change", "least_change_taken_as_resolved": "1.45 J/m²"}, "contact potential": {"bar": "missed, with an error in a change of 0.41 eV, against a bar of 0.30 and 0.82 for predicting no change", "least_change_taken_as_resolved": "0.45 eV"}}}, "warnings": ["Nothing tests how far the two crystals would react in time, or whether this interface could be grown. Other faces, endings or oxygen contents can give very different values."], "substrate": {"formula": "WN", "space_group": "P-6m2", "lattice_lengths_A": [2.845, 2.845, 2.888], "face": "(0001)", "cells_in_the_ending": 1, "outer_planes_before_relaxing": "W, N at 1.4 Å, W at 2.9 Å", "on_the_relaxed_bare_face": "each element's outermost atom lies at a depth of 0.0 Å for W and 1.4 Å for N", "bare_work_function_eV": 5.29}, "film": {"formula": "FeNi3", "space_group": "Pm-3m", "lattice_lengths_A": [3.505, 3.505, 3.505], "face": "(111)", "cells_in_the_ending": 1, "outer_planes_before_relaxing": "FeNi₃, FeNi₃ at 2.0 Å", "on_the_relaxed_bare_face": "each element's outermost atom lies at a depth of 0.0 Å for Fe and 0.0 Å for Ni", "note": "The lattice lengths are the unstrained crystal's, and the bare levels the strained film's.", "bare_work_function_eV": 5.18}, "fit": "1 cell of FeNi₃(111) on 3 of WN(0001), with [1-10] along [1-100], in 21.0 Å² and 48 atoms; the film is strained by −0.6% and −0.6% in the plane and +0.6% along its normal", "values": {"work_of_separation_J_per_m2": 5.66, "shortest_distance_across_A": 2.37, "contact_potential_eV": -0.11}, "standard_errors": {}, "definitions": {"work_of_separation_J_per_m2": "The energy to part the interface into two relaxed slabs, with the film still strained.", "shortest_distance_across_A": "The shortest distance between an atom of the substrate and one of the film.", "contact_potential_eV": "The film's work function less the substrate's, on the bare faces that join."}, "search": ["the learned potential PET-MAD, with D3's dispersion, relaxed 32 placings of 2 pairs of endings, and has a work of separation of 5.92 J/m² for this one", "WN ends, before relaxing and in one cell of its face, in W, N at 1.4 Å, W at 2.9 Å", "FeNi₃ ends, before relaxing and in one cell of its face, in FeNi₃, FeNi₃ at 2.0 Å", "the potential has no spin, and was given Cr in place of Fe", "in the search, ferromagnetic FeNi₃ kept its bulk's structure throughout"], "other_endings": [], "bonding": "shortest distance across 2.37 Å (Ni–W, the film's atom first); contacts within 1.17 times their covalent radii and 0.7 Å of both atoms' shortest: Ni–W 33.3 per nm² at 2.37–3.04 Å, Fe–W 9.5 per nm² at 2.49–2.88 Å", "structure": {"cell_A": [[0.0, 4.927, 0.0], [-4.267, -2.464, 0.0], [0.0, 0.0, 35.84]], "symbols": "N W N W N W N W N W N W N W N W N W N W N W N W Fe Ni Ni Ni Fe Ni Ni Ni Fe Ni Ni Ni Fe Ni Ni Ni Fe Ni Ni Ni Fe Ni Ni Ni", "substrate_atoms": 24, "positions_from_the_learned_potential_A": [[-2.84, 1.65, 6.84], [-2.84, 0.0, 7.97], [-2.84, 1.64, 9.51], [-2.84, 0.0, 10.88], [-2.85, 1.64, 12.29], [-2.84, -0.0, 13.74], [-2.87, 1.64, 15.1], [-2.78, 0.02, 16.59], [-4.26, -0.82, 6.84], [-4.26, -2.46, 7.97], [-4.26, -0.82, 9.51], [-4.27, -2.46, 10.88], [-4.27, -0.82, 12.3], [-0.0, 0.0, 13.75], [-4.25, -0.81, 15.13], [-0.03, 0.01, 16.62], [-1.42, -0.82, 6.84], [-1.42, 2.47, 7.97], [-1.42, -0.82, 9.51], [-1.42, 2.47, 10.88], [-1.42, 4.11, 12.3], [-1.42, 2.46, 13.76], [-1.42, 4.09, 15.15], [-1.43, 2.44, 16.69], [-2.57, 0.97, 29.0], [-0.43, 2.2, 29.0], [-0.43, 4.67, 29.0], [-2.57, 3.43, 29.0], [-3.99, -1.49, 26.96], [-1.86, -0.26, 26.96], [-1.86, 2.2, 26.96], [-3.99, 0.97, 26.96], [-1.15, 3.43, 24.92], [-3.28, 2.2, 24.92], [-3.28, -0.26, 24.92], [-1.15, 0.97, 24.92], [-2.57, 0.97, 22.89], [-0.43, 2.2, 22.89], [-0.43, 4.67, 22.89], [-2.57, 3.43, 22.89], [-3.99, -1.49, 20.85], [-1.86, -0.26, 20.85], [-1.86, 2.2, 20.85], [-3.99, 0.97, 20.85], [-1.15, 3.43, 18.81], [-3.28, 2.2, 18.81], [-3.28, -0.26, 18.81], [-1.15, 0.97, 18.81]], "relaxed_positions_A": [[-2.84, 1.65, 6.84], [-2.84, 0.0, 7.97], [-2.84, 1.64, 9.51], [-2.84, 0.0, 10.88], [-2.84, 1.64, 12.31], [-2.83, -0.0, 13.75], [-2.85, 1.65, 15.14], [-2.8, 0.03, 16.65], [-4.26, -0.82, 6.84], [-4.26, -2.46, 7.97], [-4.26, -0.82, 9.51], [-4.27, -2.46, 10.88], [-4.26, -0.82, 12.31], [0.0, 0.01, 13.76], [-4.26, -0.81, 15.15], [-0.04, 0.03, 16.61], [-1.42, -0.82, 6.84], [-1.42, 2.47, 7.97], [-1.42, -0.82, 9.51], [-1.42, 2.47, 10.88], [-1.41, 4.11, 12.31], [-1.41, 2.46, 13.76], [-1.42, 4.11, 15.15], [-1.43, 2.42, 16.62], [-2.57, 0.96, 29.0], [-0.44, 2.19, 29.0], [-0.44, 4.66, 29.0], [-2.57, 3.42, 29.0], [-3.99, -1.5, 26.96], [-1.86, -0.27, 26.96], [-1.86, 2.19, 26.96], [-3.99, 0.96, 26.96], [-1.15, 3.42, 24.93], [-3.28, 2.19, 24.93], [-3.28, -0.27, 24.93], [-1.15, 0.96, 24.93], [-2.57, 0.97, 22.9], [-0.43, 2.2, 22.9], [-0.44, 4.66, 22.91], [-2.57, 3.43, 22.9], [-4.0, -1.54, 20.87], [-1.87, -0.26, 20.89], [-1.84, 2.2, 20.87], [-3.99, 0.97, 20.89], [-1.13, 3.51, 18.85], [-3.21, 2.16, 18.78], [-3.35, -0.3, 18.93], [-1.17, 0.95, 18.79]], "largest_force_eV_per_A": 0.036}, "run_times": ["structure search with the learned potential PET-MAD and D3 (48 atoms): 72 s on 16 vCPUs (Intel Xeon).", "r²SCAN+rVV10 relaxation of a slab in our DFT code, 3 runs (24 to 48 atoms): 54 to 443 s each on 16 vCPUs (Intel Xeon).", "r²SCAN+rVV10 single point of a slab in our DFT code, 3 runs (24 to 48 atoms): 40 to 274 s each on 16 vCPUs (Intel Xeon)."]}